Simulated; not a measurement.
{"formula": "BaSr5Te6", "space_group": "C2/m", "property": "refractive index and optical absorption", "method": {"name": "r²SCAN+rVV10 by independent particles, moved to HSE06's gap, without excitons, local fields, phonons or spin–orbit coupling", "program": "dft", "known_error": "In our tests on 54 crystals with direct gaps over 1.2 eV, it missed the refractive index measured below the gap by 3% on average, while Abbe numbers were about a quarter too high, and absorption near the edge was often only half the measured."}, "notes": ["If p, d or f levels of Te form a band edge, spin–orbit coupling mixes them, which can brighten a weak or forbidden transition, though not one that parity forbids.", "The onsets share the error of HSE06's gap. In our tests on 150 semiconductors to which it gave 1 to 4 eV, HSE06 missed the measured gap by 0.3 eV on average, and was up to about 1 eV too narrow in ionic ones.", "Coordinates of k are in the reciprocal axes of the conventional cell.", "The remaining notes are on the crystal's structure and ground state.", "The gap in r²SCAN+rVV10 is typically 20 to 30% too narrow, by our tests.", "With spin–orbit coupling a gap in r²SCAN+rVV10 is usually too narrow, so it needn't be nearer the real one than the gap without."], "caution": "Some of these results are doubtful; see the notes after them.", "structure": {"cell": {"a": 8.24, "b": 14.271, "c": 8.238, "beta": 109.49}, "sites": [["Ba", "2a", 0, 0, 0], ["Sr", "2d", 0, 0.5, 0.5], ["Sr", "4g", 0, 0.3328, 0], ["Sr", "4h", 0, 0.1651, 0.5], ["Te", "4i", 0.2562, 0, 0.746], ["Te", "8j", 0.2446, 0.3296, 0.7455]], "relaxed_in": "r²SCAN+rVV10", "starting_structure": "a calculated one from the Alexandria database"}, "values": {"refractive_index_at_long_wavelengths": 2.33, "electronic_permittivity": 5.42, "refractive_index_at_589_nm": 2.5, "birefringence_at_long_wavelengths": 0.001, "birefringence_at_589_nm": 0.001, "abbe_number": null, "onset_of_direct_absorption_at_1_per_μm_eV": 3.06, "onset_above_band_gap_eV": 0.65, "onset_of_direct_absorption_at_10_per_μm_eV": 3.24, "direct_absorption_at_589_nm_per_μm": 0, "efficiency_of_an_ideal_solar_cell_0.5_μm_thick_by_direct_absorption_percent": 3.1}, "ground_state": {"method": "r²SCAN+rVV10", "program": "dft", "energy_above_hull_meV_per_atom": 7, "magnetic_order": "none"}, "notes_on_the_results": {"notes": ["Every transition is moved up by 0.39 eV, which makes the least direct gap 2.97 eV, as in HSE06. The band gap in HSE06 is 2.41 eV, and without phonons nothing is absorbed between the two.", "The transition across r²SCAN+rVV10's least direct gap, at a point near k = (0, 0.8, 0), is forbidden or nearly so: its Kane energy 2|p|²/m is under 0.01 eV. The first transition at that point whose mean Kane energy is 1 eV or more lies 0.26 eV higher.", "The polarisations' onsets lie close together: their spread, from where one reaches 1 per μm to where all do, is 0.04 eV.", "Up to 10 eV, the mean ε₂, smoothed, has a peak of 9.1 at 5.8 eV.", "The mean index rises by 0.1635 from 656 to 486 nm, for an Abbe number of 9.2, which doesn't count, since with phonons the crystal would absorb some of that light across its indirect gap.", "Sunlight (AM1.5G) offers 7.4 mA/cm² above the band gap of 2.41 eV, of which a film 500 nm thick on a mirror, with no reflection at its front, absorbs 1.6 by direct transitions. With only the radiative loss of a perfect absorber with that gap, a film's efficiency would be 3.1%. With so indirect a gap a real film also absorbs with a phonon's help, as silicon does, and could be far more efficient.", "Spin–orbit coupling, which is left out, narrows the least direct gap by 0.19 eV, and may move the onsets by as much. A solar cell's efficiency could be far from this one."]}, "run_times": {"this_property": ["HSE06 single point with band energies, 2 runs (12 atoms, 3×3×3 k-mesh): 34 s (bands at 1 k-point) and 38 s (bands at 4 k-points) on 16 vCPUs (AMD EPYC).", "r²SCAN+rVV10 single point with independent-particle optics, 2 runs (12 atoms, 36 k-points): 44 s (1 k-point for the optics, 61 empty bands) and 16 min (107 empty bands) on 4 vCPUs (AMD EPYC).", "Together these used 87 vCPU-minutes."]}}